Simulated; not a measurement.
{"formula": "Co6GaB2", "space_group": "Immm", "property": "orbital make-up of the electronic states", "method": {"name": "r²SCAN, with Löwdin's projections of the states", "program": "our DFT code", "known_error": "In our tests on 61 crystals, our DFT code and VASP agreed within 0.05 eV on a centre and 1 point on a share nine times in ten, but another choice of orbitals often changes a share by 10 to 60% of itself, and typically moves a centre by 0.1 eV, or by 0.3 for an early metal's d and 0.7 for a metal's p."}, "notes": ["Our DFT code projects the states on free atoms' orbitals, made orthogonal by Löwdin's method, and our own script averages over energy, so counts and shares are approximate.", "A shell's centre is the mean energy of the middle 80% of its filled states, over all its element's atoms, and its marks are the means around their 10% and 90% points. Its count includes its share of the bonds, so a formally empty shell has one too.", "Energies are from the Fermi level, and states are counted down to −12 eV, or −17 for Ga 4s, Ga 4p and B 2p. A shell may have gaps between its marks, so its centre is a mean and needn't be a level. Weight in a distant band can pull a mark far out, and the centre too.", "Densities of states are of both spins, and are converged to about 5%, except beside narrow peaks and in dips. Those at the Fermi level are averaged over about 0.1 eV, so beside a steep edge they take in its tail.", "The rest of the states lies in shells that aren't named, such as most elements' outer s, or in no orbital, as between the atoms. Most metals' empty p shells aren't projected on, so their neighbours' counts and shares take in part of that weight.", "The remaining notes are on the crystal's structure and ground state.", "r²SCAN puts the magnetic metals Cr, Fe and Co too low in energy beside many of their compounds, so one that has been made can seem unstable, most of all where that element is among its competing phases.", "r²SCAN can give a metal moments that are too large, or that the real one lacks, and can choose the wrong order."], "structure": {"cell": {"a": 6.686, "b": 6.849, "c": 7.565}, "sites": [["Co", "8l", 0, 0.2074, 0.2403], ["Co", "8m", 0.3027, 0, 0.3182], ["Co", "8n", 0.2956, 0.1917, 0], ["Ga", "2a", 0, 0, 0], ["Ga", "2c", 0.5, 0.5, 0], ["B", "4g", 0, 0.3532, 0], ["B", "4j", 0.5, 0, 0.1179]], "relaxed_in": "r²SCAN", "starting_structure": "a calculated one from the Alexandria database"}, "values": {"filled_shells": {"Co 3d": {"electrons_per_atom": 7.8, "centre_eV": -2.5, "lower_mark_eV": -4.8, "upper_mark_eV": -0.7}, "Ga 4s": {"electrons_per_atom": 1.2, "centre_eV": -8.13, "lower_mark_eV": -10.5, "upper_mark_eV": -3.9}, "Ga 4p": {"electrons_per_atom": 2.6, "centre_eV": -4.5, "lower_mark_eV": -8.2, "upper_mark_eV": -1.8}, "B 2p": {"electrons_per_atom": 2.8, "centre_eV": -5.3, "lower_mark_eV": -8.9, "upper_mark_eV": -2.3}}, "states_at_the_fermi_level_per_eV_per_atom": 0.74, "mean_states_per_eV_per_atom_in_ranges_from_the_fermi_level": {"−1.5 to 0 eV": 0.97, "−0.3 to 0 eV": 0.72, "0 to 0.3 eV": 0.72, "0 to 1.5 eV": 0.67}, "shares_at_the_fermi_level_percent": {"Co 3d": 86, "B 2p": 6, "Ga 4p": 3, "the rest": 5}, "states_at_the_fermi_level_per_eV_per_atom_of_its_element": {"Co 3d": 0.95, "Ga 4s": 0.022, "Ga 4p": 0.19, "B 2p": 0.19}}, "ground_state": {"method": "r²SCAN", "program": "our DFT code", "energy_above_hull_meV_per_atom": 75, "magnetic_order": "ferromagnetic"}, "notes_on_the_results": {"notes": ["Within 1.5 eV of the Fermi level the density of states, per eV and atom and averaged over about 0.1 eV, is highest (1.51) at the lower end of that range. Within 1.5 eV of the Fermi level it is lowest (0.37) at +1.45 eV."]}, "run_times": {"this_property": ["Our DFT code, r²SCAN single point with density of states (18 atoms, 8×8×8 k-mesh, 14×14×14 k-mesh for the density of states, spin-polarised): 2.9 min on 16 vCPUs (AMD EPYC)."]}}